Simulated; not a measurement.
{"formula": "MgSnAsP", "space_group": "I2_12_12_1", "property": "Bader charges", "method": {"name": "r²SCAN+rVV10, with Bader's analysis of the density", "program": "our DFT code", "known_error": "In our tests on over 100 crystals, our DFT code's and VASP's mean charges of an element differed by 0.01 e in the median, and by about 0.3 e at most, in perchlorates, where our DFT code's match a calculation with all the electrons."}, "notes": ["A Bader charge is not an oxidation state: in a salt it's usually smaller, and in an alloy it also counts how the atoms share the space.", "Our own script averages the atoms' charges, and gives any maximum of the density on a bond between two like atoms of a non-metal or metalloid to those atoms.", "The values leave out spin–orbit coupling.", "The remaining notes are on the crystal's structure and ground state.", "The gap in r²SCAN+rVV10 is typically 20 to 30% too narrow, by our tests."], "values": {"mean_charges_e": {"Mg": 1.61, "Sn": 0.95, "As": -1.2, "P": -1.35}, "mean_basin_volumes_Å3": {"Mg": 7.0, "Sn": 23.5, "As": 37.6, "P": 35.9}}, "structure": {"cell": {"a": 5.931, "b": 6.012, "c": 11.677}, "sites": [["Mg", "4c", 0, 0.25, 0.1169], ["Sn", "4c", 0, 0.25, 0.6236], ["As", "4a", 0.7562, 0, 0.25], ["P", "4b", 0.25, 0.9916, 0]], "relaxed_in": "r²SCAN+rVV10", "starting_structure": "a calculated one from the Open Quantum Materials Database"}, "ground_state": {"method": "r²SCAN+rVV10", "program": "our DFT code", "energy_above_hull_meV_per_atom": 3, "magnetic_order": "none"}, "run_times": {"this_property": ["Our DFT code, r²SCAN+rVV10 single point with Bader charges (8 atoms, 200 k-points): 50 s on 4 vCPUs (Intel Xeon)."]}}